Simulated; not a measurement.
{"formula": "Mg6PdAu2", "space_group": "P-3m1", "property": "optical response and colour of a metal", "method": {"name": "r²SCAN", "program": "dft", "known_error": "In our tests on 21 metals, its reflectance near 633 nm missed the measured one by 4 percentage points in the median, but by 19 to 28 in copper, TiN and AuAl₂, and in an earlier test by 38 in VN."}, "notes": ["The spectrum is that of independent particles, without local fields or spin–orbit coupling. The free electrons' damping isn't calculated, but taken as 0.1 eV. The transitions between bands are smeared by 0.1 eV, and their lifetimes, which would smooth peaks and dips, are left out.", "A reflectance is a flat surface's at normal incidence, and the colour is that of its mirror reflection in daylight. They and ε are means over polarisations. The film is free-standing and has that mean ε, and the sunlight is AM1.5G. The sphere is far smaller than the wavelength, and a value for a range is a mean over photon energy.", "r²SCAN puts the filled d bands of Au too high, so any transitions from them begin too low, in a true metal by some tenths of an eV.", "The lowest plasmon is taken as the first energy at which ε₁ rises through zero with an ε₂ under 2, or under 5 if that zero is sharp. The strongest peak of energy loss can lie far higher. Over 8 eV ε₁ often grazes zero, so the plasmon can be many eV wide, and another zero could have counted. Its energy hasn't been tested against measurement."], "values": {"unscreened_plasma_energy_of_free_electrons_eV": 6.89, "least_unscreened_plasma_energy_over_polarisations_eV": 6.38, "polarisation_of_plasmon_and_onset": "across c", "lowest_plasmon_eV": 10.24, "interband_onset_eV": null, "reflectance_percent": {"450 nm": 76, "550 nm": 78, "633 nm": 75, "650 nm": 74}, "permittivity_at_633_nm": {"ε1": -20, "ε2": 22}, "interband_ε2": {"0.5 eV": 85, "0.75 eV": 37, "1 eV": 18, "1.25 eV": 19, "1.5 eV": 19, "2 eV": 20, "3 eV": 5.6, "5 eV": 2.7}, "plasmonic_quality_−ε1/ε2_at_633_nm": 0.93, "colour_CIELAB": {"L*": 90, "a*": -2, "b*": 1, "C*": 2}, "sunlight_absorbed_by_an_opaque_piece_percent": 22, "daylight_through_a_10_nm_film_percent": 22, "width_of_hyperbolic_range_eV": 0.0, "absorption_of_a_small_sphere_in_water_um2_per_um3": {"400 to 700 nm": 14, "700 to 1350 nm": 3.8}, "mean_interband_ε2_from_800_to_2500_nm": 30}, "structure": {"cell": {"a": 4.669, "c": 8.675}, "sites": [["Mg", "2c", 0, 0, 0.3], ["Mg", "2d", "1/3", "2/3", 0.0872], ["Mg", "2d", "1/3", "2/3", 0.4371], ["Pd", "1a", 0, 0, 0], ["Au", "2d", "1/3", "2/3", 0.7552]], "relaxed_in": "r²SCAN", "starting_structure": "a calculated one from the Alexandria database"}, "ground_state": {"method": "r²SCAN", "program": "dft", "energy_above_hull_meV_per_atom": 62, "magnetic_order": "none"}, "notes_on_the_results": {"notes": ["The free electrons' plasma energy is 6.89 eV (7.1 across c and 6.4 along c). The plasmon is given for light polarised across c, where the crystal conducts best. With the transitions between bands, the lowest plasmon lies at 10.24 eV, where that polarisation's ε₁ rises through zero and ε₂, with the free electrons' part, is 1.3.", "Up to 8 eV, the mean ε₂ of the transitions between bands has a local peak of 27 at 1.8 eV. For light polarised across c, the ε₂ of the transitions between bands is already over 1 at 0.3 eV, the lowest energy that is looked at, so no onset is given. A clear window, in which it stays under 1 just above the plasmon, is looked for only where the plasmon lies under 5 eV.", "At 633 nm, depending on the polarisation, it reflects 74% across c and 77% along c, a contrast of 4 points by the unrounded values.", "Between 0.5 and 5 eV, a small sphere of it in water absorbs with its most prominent peak at 4.90 eV, where its cross-section for each volume is 177 μm² per μm³ and ε is −2.9 + 2.8i. The sphere's plasmon needs ε₁ near −3.5 and a small ε₂."]}, "run_times": {"this_property": ["r²SCAN single point with independent-particle optics (9 atoms, 405 k-points, 114 bands, k·p interpolation between the k-points): 60 s on 4 vCPUs (AMD EPYC)."]}}